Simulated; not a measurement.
{"formula": "Zn2(TeO3)Cl2", "space_group": "Pccn", "property": "spin–orbit splittings at the band edges", "method": {"name": "r²SCAN with spin–orbit coupling", "program": "dft", "known_error": "In our tests on 11 semiconductors with no atom heavier than tellurium, r²SCAN's split-off energies were typically 5% under the measured ones (in Carrier and Wei, arXiv:cond-mat/0403409), while its gaps are usually too narrow, and its spin splittings have had only one test against measurement (Sakano et al., arXiv:1205.3005)."}, "notes": ["The bands, and so the gap, were made self-consistent with spin–orbit coupling, with no atom moved.", "The crystal has an inversion, which with time reversal keeps every level twofold, so no band's spins are split.", "Coordinates of k are in the reciprocal axes of the conventional cell.", "The remaining notes are on the crystal's structure and ground state.", "The gap in r²SCAN+rVV10 is typically 20 to 30% too narrow, by our tests."], "values": {"r²SCAN_gap_without_the_coupling_eV": 4.06, "r²SCAN_gap_with_the_coupling_eV": 4.01, "valence_top_at": "near k = (0.21, 0, 0)", "conduction_bottom_at": "zone-boundary point k = (0.5, 0.5, 0)", "valence_spin_splitting_meV": 0, "valence_spin_splitting_coefficient_α_eV_Å": 0, "conduction_spin_splitting_meV": 0, "conduction_spin_splitting_coefficient_α_eV_Å": 0}, "structure": {"cell": {"a": 10.393, "b": 15.364, "c": 7.58}, "sites": [["Zn", "8e", 0.0057, 0.1112, 0.1603], ["Zn", "8e", 0.2385, 0.026, 0.3972], ["Te", "8e", 0.0266, 0.0993, 0.7051], ["Cl", "8e", 0.0873, 0.2124, 0.337], ["Cl", "8e", 0.2046, 0.6239, 0.4234], ["O", "8e", 0.0576, 0.0109, 0.309], ["O", "8e", 0.085, 0.0824, 0.9375], ["O", "8e", 0.1903, 0.058, 0.6422]], "relaxed_in": "r²SCAN+rVV10", "starting_structure": "a measured one from the Crystallography Open Database"}, "ground_state": {"method": "r²SCAN+rVV10", "program": "dft", "energy_above_hull_meV_per_atom": 0, "magnetic_order": "none"}, "notes_on_the_results": {"notes": ["Without the coupling, neither edge is a threefold level that lies clear of the other bands, so no split-off energy is given."]}, "run_times": {"this_property": ["r²SCAN single point, 2 runs (64 atoms): 20 s (12 k-points) and 22 s (36 k-points) on 16 vCPUs (AMD EPYC).", "r²SCAN single point with band energies, 2 runs (64 atoms, 12 k-points): 28 s (bands at 15 k-points) and 48 s (bands at 29 k-points) on 16 vCPUs (AMD EPYC).", "r²SCAN+SOC single point with band energies (64 atoms, 12 k-points, with a search for the band edges over many further k-points): 96 s on 16 vCPUs (AMD EPYC).", "Together these used 57 vCPU-minutes."]}}